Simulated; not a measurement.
{"formula": "CsMgVCl6", "space_group": "C2", "property": "magnetic ground state among collinear orders", "method": {"name": "r²SCAN+U+rVV10 (U = 1 eV on V)", "program": "dft", "known_error": "On oxides and halides with a U in our tests, it told rightly whether a magnet has a net moment or is an antiferromagnet in 158 of 184, missed measured ordered moments by 0.3 μB on average, and gave an order to 10 of 11 that really have none. Its competing phases and elements may have used any of our builds. Put on one zero, their energies agreed within 0.13 meV per atom in nine of ten, but about one magnetic run in fifty ended in another state."}, "notes": ["The moments are spins alone, and a site's is that within a sphere whose radius is about 0.4 of its atom's shortest bond.", "The crystal's structure is within 0.1 Å of space group P312.", "In our tests on five chlorides and bromides, the gap in r²SCAN with a U was up to 1.5 eV too narrow.", "With a U, an order of the d orbitals can distort a crystal far more than it really does."], "caution": "Some of these results are doubtful; see the notes after them.", "values": {"magnetic_order": "ferromagnetic", "kind_of_order_is_decided_in_this_method": false, "net_moment_μB_per_formula_unit": 2.0, "magnetisation_T": 0.086, "site_moments_μB": {"V": 1.75}, "list_of_orders": [{"order": "spins opposed in 2/3 of the V–V pairs at 6.33 Å and all at 7.77 Å", "energy_meV_per_magnetic_atom": -0.1}, {"order": "spins opposed in 2/3 of the V–V pairs at 6.33 Å and none at 7.77 Å", "energy_meV_per_magnetic_atom": -0.1}, {"order": "spins opposed in none of the V–V pairs at 6.33 Å and all at 7.77 Å", "energy_meV_per_magnetic_atom": 0.0}, {"order": "parallel spins", "energy_meV_per_magnetic_atom": 0}]}, "structure": {"cell": {"a": 6.331, "b": 10.96, "c": 7.772, "beta": 90.28}, "sites": [["Cs", "2a", 0, 0, 0], ["Mg", "2b", 0, 0.333, 0.5], ["V", "2b", 0, 0.6673, 0.5], ["Cl", "4c", 0.1264, 0.505, 0.681], ["Cl", "4c", 0.1754, 0.8121, 0.6788], ["Cl", "4c", 0.1909, 0.1799, 0.6778]], "relaxed_in": "r²SCAN+U+rVV10 (U = 1 eV on V)", "starting_structure": "a calculated one from the Alexandria database"}, "ground_state": {"method": "r²SCAN+U+rVV10", "program": "dft", "energy_above_hull_meV_per_atom": 35}, "notes_on_the_results": {"notes": ["By their coarse meshes of k-points, the list's energies can be several meV off.", "The lowest orders that were compared lie within 1 meV per magnetic atom of each other, so in this method the crystal would order only below about 10 K, if at all, unless other pairs of spins couple more strongly.", "The crystal's relaxation began in space group P312 with 9 atoms in the primitive cell, and didn't keep that symmetry.", "The magnetic order is undecided, since the lowest states are too close to rank with confidence. One of them has opposed spins and no net moment, and the values are for another.", "No state is clearly lower than this one, of those found from seven collinear starts. The list's distances and energies, per V, are from rougher runs with fewer k-points, on the structure relaxed from parallel spins. With the full k-points, and relaxed only where that promised a gain, the best other state lies 0.1 meV per V lower. That is so slight that parallel spins are shown by convention. The gap depends on the order: in r²SCAN+U+rVV10 and on the same k-points, another state, with opposed spins and no net moment, has a gap that is 0.08 eV wider. The list leaves out the state without moments, which lies at +1945.", "The electrons with a U may settle in several states, and this is the lowest that a search found in this cell. The orbitals with a U have less symmetry than the starting structure, and the atoms were free to follow. A run that starts from free atoms' orbitals, with high parallel spins, ends instead in a metal. That lies 43 meV per atom above the lowest state that a search of the orbitals finds, with both on a starting guess that a learned potential had relaxed and DFT hadn't."]}}